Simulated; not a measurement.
{"formula": "TaFeRu2", "space_group": "P4/mmm", "property": "electric field gradients and quadrupole couplings", "method": {"name": "r²SCAN", "program": "dft", "known_error": "In our tests on 74 crystals, none a known magnet or with a U, 83 quadrupole couplings lay typically 10% from the measured ones, but small ones can be far off, and in four salts with nearly degenerate d orbitals Fe's Mössbauer splittings were mostly 1.6 to 3 times too large."}, "notes": ["The gradients are for atoms at rest. Vzz is the tensor's principal value of largest size. A coupling is the size of eQVzz/h, for the isotope's tabulated quadrupole moment Q (Stone, IAEA, INDC(NDS)-0833, 2021).", "Spin–orbit coupling is left out, which can move the gradients at and beside Ta. In our tests it moved some heavy elements' by next to nothing, and Bi's in Bi₂Se₃ by over half.", "The gradients are those of the magnetic state, whose order, uneven filling of the orbitals or slight distortion can give a site a gradient or an asymmetry that the structure's symmetry forbids. Where it makes a site's atoms differ, the largest is given. An NQR line leaves out the hyperfine field of that order, which would split it.", "The remaining notes are on the crystal's structure and ground state.", "r²SCAN puts the magnetic metals Cr, Fe and Co too low in energy beside many of their compounds, so one that has been made can seem unstable, most of all where that element is among its competing phases.", "r²SCAN can give a metal moments that are too large, or that the real one lacks, and can choose the wrong order."], "caution": "Some of these results are doubtful; see the notes after them.", "structure": {"cell": {"a": 3.112, "c": 6.017}, "sites": [["Ta", "1a", 0, 0, 0], ["Fe", "1b", 0, 0, 0.5], ["Ru", "2h", 0.5, 0.5, 0.2562]], "relaxed_in": "r²SCAN", "starting_structure": "a calculated one from the Open Quantum Materials Database"}, "values": {"sites": {"Ta": {"Vzz_1e21_V_per_m2": 5.2, "asymmetry": 0.0, "isotope": "181Ta", "quadrupole_coupling_size_MHz": 399, "highest_NQR_line_MHz": 85.5}, "Fe": {"Vzz_1e21_V_per_m2": -0.91, "asymmetry": 0.0}, "Ru": {"Vzz_1e21_V_per_m2": -3.01, "asymmetry": 0.0, "Vzz_axis": "along c (towards a neighbouring Ru)", "isotope": "101Ru", "quadrupole_coupling_size_MHz": 33.5, "highest_NQR_line_MHz": 10.0}}}, "ground_state": {"method": "r²SCAN", "program": "dft", "energy_above_hull_meV_per_atom": 26, "magnetic_order": "antiferromagnetic", "kind_of_order_is_decided_in_this_method": false}, "notes_on_the_results": {"notes": ["By Löwdin's projections, Ru's d orbitals hold 7.43 electrons, and dxy + dx²−y² − (dxz + dyz)/2 − dz² is 0.00, with z along the axis of Vzz. These counts move charge from anions to cations, so they compare only between sites with like neighbours, and to about 0.03 electron. A positive imbalance makes Vzz more positive, but uneven p orbitals, which aren't counted, often outweigh it.", "At Ta and Fe, a coarser mesh of k-points may change the gradient by up to a quarter, or by 0.04 × 10²¹ V/m² where it is small.", "The remaining notes are on the crystal's structure and ground state.", "The crystal lies 26 meV per atom above another structure of this formula, one from the Materials Project in space group Fm-3m.", "The magnetic order is undecided, since the lowest states are too close to rank with confidence."]}, "run_times": {"this_property": ["r²SCAN single point with electric field gradients, 2 runs (8 atoms, spin-polarised): 31 s (1,600 k-points) and 44 s (3,380 k-points) on 16 vCPUs (Intel Xeon).", "r²SCAN single point (8 atoms, 1,800 k-points, spin-polarised): 24 s on 16 vCPUs (AMD EPYC).", "Together these used 26 vCPU-minutes."]}}